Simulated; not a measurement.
{"formula": "BaSnGe3O9", "space_group": "P-6c2", "property": "surface energy and band edges", "of": {"face": "(1 1 -2 2)", "termination": "O, with O at 0.76 Å, half a plane of O at 0.96 Å, GeO at 1.37 Å, 2 O at 1.59 Å and Ge at 2.02 Å beneath it as cut"}, "method": {"name": "r²SCAN on a slab", "program": "dft"}, "notes": ["The cut isn't flat, but goes round some atoms.", "The cut breaks 4.0 Ba–O (2.80 Å), 4.0 Sn–O (2.05 Å) and 2.7 Ge–O (1.77 Å) bonds per nm², besides 6.7 Ba–O (3.54 Å) contacts, for the two new faces together.", "The slab is bare and stoichiometric. A learned potential (PET-OMat) chose its cut and starting positions, from which r²SCAN relaxed it, with its middle held.", "The values leave out spin–orbit coupling.", "The remaining notes are on the crystal's structure and ground state.", "The gap in r²SCAN is typically 20 to 30% too narrow, by our tests."], "caution": "Some of these results are doubtful; see the notes after them.", "values": {"surface_energy_J_per_m2": null, "ionisation_energy_eV": null, "electron_affinity_eV": null}, "structure": {"cell": {"a": 6.927, "c": 10.302}, "sites": [["Ba", "2a", 0, 0, 0], ["Sn", "2c", "1/3", "2/3", 0], ["Ge", "6k", 0.4453, 0.0389, 0.25], ["O", "6k", 0.3979, 0.268, 0.25], ["O", "12l", 0.0989, 0.4092, 0.1091]], "relaxed_in": "r²SCAN", "starting_structure": "a measured one from the Crystallography Open Database", "slab": {"atoms": 168, "thickness_A": 17.2, "surface_cell": {"a": 12.0, "b": 12.41, "gamma": 90.0}}}, "ground_state": {"method": "r²SCAN", "program": "dft", "energy_above_hull_meV_per_atom": 7, "magnetic_order": "none"}, "notes_on_the_results": {"notes": ["More than 3.5 Å below the face, neighbouring atoms move 0.5 Å against each other as the slab relaxes, so it may no longer be a piece of this crystal. So its figures are unreliable, and none is given as a value."], "on_the_method": {"known_error": "None applies, since it gives no value."}}, "run_times": {"this_property": ["The learned potential PET-OMat, first guess at the structure, which DFT may not use (28 atoms): 12 s on 4 vCPUs (Intel Xeon).", "The learned potential PET-OMat, screening and relaxations of candidate slabs, 4 runs: from 3.8 min (at most 128 atoms, 1 face) to 16 min (at most 128 atoms, 9 faces) on 16 vCPUs (AMD EPYC), summing to 37 min.", "r²SCAN relaxation in a fixed cell, 8 runs (cell with vacuum): from 99 s (84 atoms, 6 k-points, 8 steps) to 14 min (168 atoms, 12 k-points, 9 steps) on 16 vCPUs (AMD EPYC), summing to 42 min.", "r²SCAN single point, 6 runs: from 33 s (28 atoms, 36 k-points) to 4.9 min (28 atoms, 528 k-points) on 4 vCPUs, summing to 11 min.", "r²SCAN single point, 17 runs: from 21 s (56 atoms, 20 k-points) to 14 min (168 atoms, 24 k-points, cell with vacuum) on 16 vCPUs (AMD EPYC), summing to 72 min.", "r²SCAN single point with band energies, 3 runs (cell with vacuum): from 5.5 min (168 atoms, 4 k-points, bands at 12 k-points) to 18 min (168 atoms, 24 k-points, bands at 14 k-points) on 16 vCPUs (AMD EPYC), summing to 33 min.", "r²SCAN single point with band energies (28 atoms, 18 k-points, bands at 1 k-point): 18 s on 4 vCPUs (AMD EPYC).", "HSE06 single point with band energies (28 atoms, 18 k-points, bands at 1 k-point): 37 s on 16 vCPUs (AMD EPYC).", "HSE06 single point (84 atoms, 6 k-points, cell with vacuum): 9.7 min on 16 vCPUs (AMD EPYC).", "Together these used 53 vCPU-hours.", "These runs were for 5 cuts of its faces together."]}}